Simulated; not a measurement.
{"formula": "SrHfN2", "space_group": "R-3m", "property": "Seebeck coefficient against doping and temperature", "of": {"carriers": "holes"}, "method": {"name": "Boltzmann equation at a constant relaxation time, on HSE06's bands with spin–orbit coupling, as our own script fitted them to its levels and r²SCAN's", "program": "The DFT code and BoltzTraP2 26.3.1", "known_error": "In our tests on 16 doped crystals with gaps under 1 eV in r²SCAN, it missed 66 measured coefficients by 20 μV/K in the median, and nine in ten by under 70."}, "notes": ["BoltzTraP2 interpolated the bands from 266 k-points that symmetry leaves distinct, and misses further points near the edges by about 1 meV.", "Each mass is that of one parabolic band with as many holes and the same conductivity or Seebeck coefficient.", "The values without an axis are for grains of all orientations side by side.", "While one sign of carrier conducts, the coefficient depends on how the relaxation time changes with energy, and not on its length. The second set of values has scattering in proportion to the density of states, which in doped crystals missed measurements by more, nearly always falling short, and sometimes had the wrong sign.", "Doping only moves the Fermi level in the static crystal's bands, which is crude at 10²¹ per cm³. Phonon drag and polarons are left out, and whether the crystal can be so doped or so heated isn't calculated.", "The remaining notes are on the crystal's structure and ground state.", "A real form can lie above another if it is made at high pressure or temperature. DFT can also misrank two forms, as r²SCAN puts rutile above anatase, and hcp Co above bcc."], "caution": "Some of these results are doubtful; see the notes after them.", "structure": {"cell": {"a": 3.341, "c": 17.712}, "sites": [["Sr", "3a", 0, 0, 0], ["Hf", "3b", 0, 0, 0.5], ["N", "6c", 0, 0, 0.2328]], "relaxed_in": "r²SCAN", "starting_structure": "a calculated one from the Materials Project"}, "values": {"net_doping_per_cm3": [1e+18, 1e+19, 1e+20, 1e+21], "seebeck_coefficient_microvolt_per_K": {"300 K": [404, 218, 100, 41], "600 K": [538, 344, 181, 88], "900 K": [616, 433, 253, 135]}, "seebeck_coefficient_with_scattering_by_density_of_states_microvolt_per_K": {"300 K": [329, 145, 34, 3], "600 K": [436, 243, 87, 8], "900 K": [499, 314, 138, 25]}, "seebeck_coefficient_by_axis_microvolt_per_K": {"a": {"300 K": [402, 217, 100, 38], "600 K": [536, 342, 178, 83], "900 K": [614, 428, 248, 128]}, "c": {"300 K": [413, 227, 100, 52], "600 K": [549, 355, 191, 108], "900 K": [627, 456, 277, 160]}}, "conductivity_over_relaxation_time_1e18_per_ohm_m_s": {"300 K": [0.058, 0.56, 4.6, 33], "600 K": [0.048, 0.47, 4.3, 33], "900 K": [0.042, 0.41, 3.9, 31]}, "conductivity_over_relaxation_time_by_axis_1e18_per_ohm_m_s": {"a": {"300 K": [0.074, 0.7, 5.7, 40], "600 K": [0.06, 0.59, 5.3, 38], "900 K": [0.051, 0.5, 4.7, 36]}, "c": {"300 K": [0.027, 0.27, 2.3, 21], "600 K": [0.024, 0.24, 2.2, 21], "900 K": [0.023, 0.22, 2.2, 21]}}, "undoped_seebeck_coefficient_microvolt_per_K": {"600 K": -363, "900 K": -296}, "undoped_seebeck_coefficient_with_scattering_by_density_of_states_microvolt_per_K": {"600 K": -154, "900 K": -257}, "undoped_seebeck_coefficient_by_axis_microvolt_per_K": {"a": {"600 K": -235, "900 K": -214}, "c": {"600 K": -689, "900 K": -498}}, "undoped_conductivity_over_relaxation_time_1e18_per_ohm_m_s": {"600 K": 0.0001, "900 K": 0.0077}, "undoped_conductivity_over_relaxation_time_by_axis_1e18_per_ohm_m_s": {"a": {"600 K": 0.00011, "900 K": 0.0083}, "c": {"600 K": 8.5e-05, "900 K": 0.0067}}, "undoped_carriers_of_each_sign_per_cm3": {"600 K": 730000000000000.0, "900 K": 6e+16}, "fermi_level_below_the_valence_band_top_eV": {"300 K": [-0.05, 0.01, 0.12, 0.36], "600 K": [-0.18, -0.06, 0.09, 0.34], "900 K": [-0.34, -0.16, 0.04, 0.31]}, "conductivity_mass_in_electron_masses": {"300 K": [0.49, 0.51, 0.61, 0.84], "600 K": [0.59, 0.6, 0.66, 0.87], "900 K": [0.68, 0.69, 0.73, 0.91]}, "seebeck_mass_in_electron_masses": {"300 K": [0.5, 0.52, 0.77, 1.4], "600 K": [0.7, 0.72, 0.87, 1.6], "900 K": [0.96, 0.97, 1.1, 1.8]}, "highest_power_factor_over_relaxation_time_1e10_W_per_m_K2_s": {"300 K": 5.7, "600 K": 25, "900 K": 57}, "doping_at_that_power_factor_per_cm3": {"300 K": 1e+21, "600 K": 1e+21, "900 K": 1e+21}, "seebeck_coefficient_at_that_power_factor_microvolt_per_K": {"300 K": 41, "600 K": 88, "900 K": 135}, "with_a_coefficient_of_at_least_100_microvolt_per_K": {"highest_power_factor_over_relaxation_time_1e10_W_per_m_K2_s": {"300 K": 4.5, "600 K": 21}, "doping_at_that_power_factor_per_cm3": {"300 K": 1e+20, "600 K": 6e+20}, "seebeck_coefficient_at_that_power_factor_microvolt_per_K": {"300 K": 101, "600 K": 100}}, "gap_of_these_bands_eV": 1.13}, "ground_state": {"method": "r²SCAN", "program": "dft", "energy_above_hull_meV_per_atom": 17, "magnetic_order": "none"}, "notes_on_the_results": {"notes": ["The bands are r²SCAN's, corrected by a fit to HSE06's own levels at 64 k-points. Near the edges the fit misses a point that is left out of it by about 3 meV, on average.", "The bands have a gap of 1.13 eV, against a gap of 0.59 eV in r²SCAN with spin–orbit coupling.", "Within 0.3 eV of their top, the valence bands have maxima at Γ (one valley), at Γ (one valley, 0.11 eV lower) and at Γ (one valley, 0.30 eV lower).", "The undoped crystal's own electrons and holes change the coefficient by 10 μV/K or more up to 10¹⁸ per cm³ at 900 K, and the second set's often at heavier doping and lower temperature too. Those values hang on the gap, and on giving electrons and holes the same relaxation time.", "The undoped values hang on the gap, and the coefficient above all on the assumption that electrons and holes have the same relaxation time. At 600 and 900 K they hold only for a perfect crystal, since a real one's defects can outnumber so few carriers. At 600 K the coefficient can be tens of μV/K off, since the sums count no state over 18 kT from the Fermi level. At 300 K the gap is too wide for the sums to give them.", "The highest power factor is sought among the dopings of 10¹⁷ to 10²¹ per cm³ that give the coefficient the carriers' own sign, and leave the Fermi level within 0.5 eV of the gap. At 300, 600 and 900 K it is still rising at one of those limits. At 300 and 600 K its coefficient is under 100 μV/K in size, so the carriers' own conduction of heat would leave a poor thermoelectric.", "The remaining notes are on the crystal's structure and ground state.", "The crystal lies 17 meV per atom above another structure of this formula, one from the Materials Project in space group P4/nmm.", "At its size, the gap in r²SCAN is typically 20 to 40% too narrow, by our tests, and can be under half the real one."]}, "run_times": {"this_property": ["r²SCAN+SOC single point with band energies, 5 runs (4 atoms, 432 k-points): from 11 s (bands at 8 k-points) to 21 s (bands at 88 k-points) on 4 vCPUs (AMD EPYC), summing to 78 s.", "r²SCAN+SOC single point with band energies (4 atoms, 432 k-points, bands at 110 k-points): 13 s on 16 vCPUs (AMD EPYC).", "Gaussian-process model of a hybrid's correction to the bands, 3 runs: 1 s each on 4 vCPUs (AMD EPYC), summing to 3 s.", "HSE06+SOC single point with band energies, 2 runs (4 atoms, 108 k-points, light settings): 30 s (bands at 28 k-points) and 37 s (bands at 20 k-points) on 16 vCPUs (AMD EPYC).", "BoltzTraP2, band interpolation and Boltzmann transport (4 atoms, 4 bands, 266 irreducible k-points): 6 s on 4 vCPUs (AMD EPYC).", "BoltzTraP2, band interpolation and search for valleys (4 atoms, 4 bands, 266 irreducible k-points): 6 s on 4 vCPUs (AMD EPYC).", "Together these used 28 vCPU-minutes."]}}